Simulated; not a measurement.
{"formula": "Sc2Pd2In", "space_group": "P4/mbm", "property": "surface energy and work function", "of": {"face": "(1 0 0)", "terminations": ["In, with Pd at 0.97 Å beneath it as cut", "Pd, with Sc at 0.30 Å beneath it as cut"]}, "method": {"name": "r²SCAN on a slab", "program": "dft", "known_error": "In our r²SCAN tests, work functions were 0.2 eV too low on average and up to 0.7 (37 faces of 16 crystals), and five elements' mean surface energies within 21% of measurement; compounds' are untested."}, "notes": ["The surface stress is rough: in our test on one face of a metal, it went from 0.8 to 1.9 N/m with the mesh and the thickness.", "The cut breaks 15.8 Sc–In (3.26 Å), 15.8 Sc–Pd (2.83 Å), 7.9 Pd–In (2.95 Å) and 4.0 Pd–Pd (2.76 Å) bonds per nm², for the two new faces together.", "The slab's two sides differ, so its energy and stress are their means, and any pair of numbers is in the order of the terminations.", "The slab is bare and stoichiometric. A learned potential (PET-OMat) chose its cut and starting positions, from which r²SCAN relaxed it, with its middle held. A reconstruction may have been missed, and no other thickness was tried."], "values": {"mean_surface_energy_J_per_m2": 1.47, "work_function_eV": [4.27, 3.94], "mean_tensile_surface_stress_averaged_over_directions_N_per_m": 1.3, "outer_atoms_move_out_from_slab_middle_A": [{"In": -0.18}, {"Pd": 0.1}]}, "structure": {"cell": {"a": 7.518, "c": 3.359}, "sites": [["Sc", "4g", 0.17, 0.67, 0], ["Pd", "4h", 0.3704, 0.8704, 0.5], ["In", "2b", 0, 0, 0.5]], "relaxed_in": "r²SCAN", "starting_structure": "a calculated one from the Alexandria database", "slab": {"atoms": 20, "thickness_A": 15.0, "surface_cell": {"a": 3.36, "b": 7.52, "gamma": 90.0}}}, "ground_state": {"method": "r²SCAN", "program": "dft", "energy_above_hull_meV_per_atom": 0, "magnetic_order": "none"}, "notes_on_the_results": {"notes": ["Another cut of this face gives 1.46 J/m²."]}, "run_times": {"this_property": ["The learned potential PET-OMat, first guess at the structure, which DFT may not use (10 atoms): 8 s on 4 vCPUs (AMD EPYC).", "The learned potential PET-OMat, screening and relaxations of candidate slabs, 3 runs (at most 112 atoms): from 50 s (1 face) to 3.8 min (9 faces) on 16 vCPUs (AMD EPYC), summing to 5.7 min.", "r²SCAN relaxation in a fixed cell, 5 runs (cell with vacuum): from 32 s (40 atoms, 33 k-points, 4 steps) to 2.2 min (50 atoms, 20 k-points, 6 steps) on 16 vCPUs, summing to 4.7 min.", "r²SCAN single point, 9 runs: from 11 s (10 atoms, 1,224 k-points) to 82 s (20 atoms, 612 k-points) on 16 vCPUs, summing to 5.4 min.", "Together these used 4.2 vCPU-hours.", "These runs were for 5 cuts of its faces together."]}}